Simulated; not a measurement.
{"material": "amorphous SiO₂/largely crystalline HfO₂ with an oxide layer of 50% Po and 50% Ti", "family": "dipole layers between amorphous silica and largely crystalline hafnia", "design": {"dopant": "Po", "codopant": "Ti", "share": 50}, "added_cations_1e14_per_cm2": {"Po": 3.63, "Ti": 3.63}, "method": "Learned potentials made this structure. NEP89 quenched the two films, and PET-MAD relaxed them, and then, with every mass set to 25 u, melted the middle of the stack at 5000 K, held it at 3200 K for 4.5 ps, cooled it to 1400 K in 9 ps and then to 100 K, and relaxed it. r²SCAN at 500 eV (PAW, Γ point, dipole correction) then relaxed it for up to 12 steps, towards 0.12 eV/Å. Atoms tagged 0 stayed where the potentials put them, and those tagged 2 moved as one body. The undoped stacks' and crystalline oxides' values were calculated beforehand in the DFT code, with the same PAW files. A threshold shift is the vacuum step of a blank, which is the same stack with a layer of HfO₂, less this stack's.", "check_against_measurements": "This method missed its check: for six elements, differences between mean shifts were 0.32 V off, where 0.25 was allowed and predicting no change gives 0.44. That supports a large change's direction, and not its size. The other quantities are unchecked. No measured shift was compared for Po. Measured with Ti alone, in other stacks: about +0.25 V for 1 nm of its oxide (Maeng et al., Applied Physics Letters 96, 082905, 2010).", "limits": "There is no silicon channel, gate metal or fixed charge, and the layer was put at the interface by hand. The potentials have no explicit long-range electrostatics. PET-MAD's energies favour large dipoles more than r²SCAN's do, so it probably exaggerates differences between layers. The slab's free faces can set its gap. The melt's height is fixed by an assumed volume for each oxide, which the added thickness mostly repeats.", "note": "This is one small glass. Its step scatters from glass to glass by 0.6 to 1.2 V, depending on the layer, so only the mean of many is a prediction. A state's shares are as the DFT code divides it among the atoms, and another division would give other shares.", "zero_of_the_shifts": "The blank only adds HfO₂ to HfO₂, which should shift nothing, yet its vacuum step lies 0.26 ± 0.05 V from that of the stack with no layer, for an unknown cause. So the zero of these shifts is unsure by about that much, and those from the blank were mostly more negative than the measured ones.", "threshold_shift_of_all_cells_V": {"mean": -0.823, "standard_error": 0.069, "cells": 125, "mean_from_the_stack_with_no_layer": -0.55}, "r2SCAN": {"vacuum_step_hafnia_less_silica_eV": -0.42, "slab_gap_eV": 2.972, "highest_filled_state_shares": {"O": 0.93, "Si": 0.0, "Hf": 0.04, "Po": 0.02, "Ti": 0.0}, "lowest_empty_state_shares": {"O": 0.21, "Si": 0.01, "Hf": 0.01, "Po": 0.01, "Ti": 0.77}, "threshold_shift_V": -0.751, "largest_force_left_eV_per_angstrom": 1.173, "dopants": {"Po": {"effective_coordination_number": 4.01, "oxygen_bond_angstrom": 2.08, "share_of_its_oxygens_on_Si": 0.13, "share_of_its_oxygens_on_Hf": 0.53}, "Ti": {"effective_coordination_number": 4.3, "oxygen_bond_angstrom": 1.871, "share_of_its_oxygens_on_Si": 0.31, "share_of_its_oxygens_on_Hf": 0.38}}, "Si_O_Si_bridges": 44, "oxygens_on_one_Si": 8, "O_O_bonds": 0}, "structure_from_the_learned_potentials": {"cell_angstrom": [10.5, 10.5, 29.0], "elements": "O O O O O Si Si O O O O O O O Si O O Si O O O Si Si Si Si O O Si O O O Si O Si O O O O O O O Si O O O Si O Si O O Si Si O O Si O Si O O Si Si O O O Si O Si O O Si O Si Hf Hf Hf Hf Hf O O O O Hf O O Hf O Hf Hf Hf O O O O Hf O Hf O O O O O O O O O O O O O O O Hf Hf O Hf O Hf O O O Hf O Hf O O O O Hf O Hf O Hf Hf Hf O O O O O O O O O Hf O O Po Ti O O O O O O Ti O Ti O O O Po O O Ti O Po Po O", "tags": "111011110011111000011110100010110000011011011000010000010010110001100001212121212122212122111222111222212211211212212212111122111111212212212211111111111111111111111111", "positions_angstrom": [[7.103, 8.124, 13.98], [2.492, 7.6, 10.424], [2.092, 4.698, 9.954], [6.349, 4.383, 5.639], [7.096, 8.892, 9.293], [10.175, 0.356, 16.268], [1.709, 4.552, 11.526], [5.037, 7.405, 11.457], [3.03, 7.819, 5.991], [0.044, 4.913, 8.369], [10.258, 0.301, 9.826], [7.972, 3.588, 11.924], [8.588, 9.757, 11.555], [5.998, 5.054, 11.371], [2.36, 10.218, 11.847], [4.617, 9.996, 6.159], [5.6, 1.878, 5.645], [1.66, 4.864, 8.425], [2.139, 3.711, 7.393], [1.993, 5.867, 12.423], [7.645, 7.252, 11.263], [6.46, 3.507, 11.328], [2.471, 8.786, 9.328], [7.954, 4.515, 5.903], [6.22, 6.539, 10.798], [3.749, 8.804, 8.34], [10.024, 2.492, 7.325], [2.183, 3.877, 5.772], [6.49, 2.896, 9.823], [4.959, 3.397, 7.718], [0.752, 10.208, 12.215], [9.416, 3.158, 11.32], [3.728, 3.622, 5.342], [8.817, 10.15, 6.039], [9.662, 0.844, 5.307], [1.021, 2.878, 5.177], [1.15, 9.013, 8.338], [5.321, 2.639, 12.101], [6.282, 6.477, 9.175], [2.187, 6.271, 7.83], [0.143, 4.126, 11.712], [3.822, 2.316, 11.54], [5.723, 0.973, 8.118], [9.582, 8.302, 9.701], [2.526, 10.141, 10.246], [6.803, 7.678, 8.19], [1.872, 5.429, 5.364], [10.202, 9.527, 8.821], [5.679, 7.827, 7.021], [2.754, 3.422, 12.004], [5.149, 3.364, 6.09], [10.038, 2.383, 5.697], [9.385, 9.998, 7.54], [8.171, 4.303, 7.518], [5.798, 0.552, 6.536], [4.004, 2.168, 9.917], [9.48, 3.697, 8.266], [8.848, 3.365, 5.157], [9.636, 1.694, 11.955], [4.233, 8.568, 6.826], [8.19, 8.564, 10.479], [9.245, 3.099, 9.727], [7.244, 10.468, 6.156], [8.555, 5.945, 5.386], [9.135, 7.288, 6.106], [8.917, 6.678, 15.35], [5.273, 2.333, 8.896], [8.223, 7.359, 7.465], [0.26, 7.228, 6.283], [1.817, 6.752, 6.319], [8.934, 8.699, 5.304], [9.94, 0.229, 11.405], [0.887, 1.378, 23.407], [4.716, 5.075, 19.66], [3.482, 3.128, 22.322], [10.152, 8.288, 19.729], [8.73, 6.628, 22.299], [4.013, 3.023, 20.14], [2.365, 4.877, 22.027], [6.224, 9.882, 19.242], [7.61, 4.879, 22.014], [2.423, 2.774, 18.654], [4.852, 3.132, 23.796], [7.295, 10.122, 23.832], [6.147, 1.377, 23.418], [1.263, 8.573, 18.528], [3.483, 6.63, 22.319], [7.734, 3.232, 18.2], [8.728, 10.128, 22.298], [2.039, 3.126, 23.843], [1.401, 0.901, 19.141], [4.421, 6.55, 18.084], [7.159, 1.875, 16.784], [6.147, 4.878, 23.416], [10.097, 3.128, 23.774], [0.891, 4.876, 23.409], [6.713, 1.999, 19.341], [9.323, 10.145, 20.222], [0.826, 6.51, 19.862], [4.892, 1.384, 21.837], [4.892, 8.378, 21.835], [7.296, 6.628, 23.83], [2.038, 6.628, 23.836], [3.468, 6.772, 20.216], [7.611, 8.378, 22.011], [10.139, 1.382, 21.817], [9.781, 2.862, 17.951], [8.829, 3.191, 20.183], [10.14, 8.382, 21.819], [5.953, 5.843, 15.763], [6.337, 7.91, 17.478], [6.148, 8.376, 23.414], [7.435, 6.524, 18.632], [7.295, 3.129, 23.832], [0.891, 8.379, 23.407], [6.101, 6.748, 20.067], [3.48, 10.131, 22.318], [4.851, 10.131, 23.79], [3.775, 9.985, 20.157], [2.036, 10.129, 23.84], [2.396, 10.166, 17.886], [8.856, 6.637, 20.187], [5.033, 1.167, 19.736], [8.647, 8.27, 18.312], [10.098, 6.629, 23.773], [4.851, 6.63, 23.795], [3.83, 8.816, 17.69], [4.822, 8.266, 19.471], [0.861, 7.664, 14.341], [2.237, 6.56, 18.339], [0.702, 5.229, 17.703], [10.201, 4.82, 19.593], [8.728, 3.129, 22.299], [10.07, 1.504, 19.606], [2.364, 1.38, 22.024], [10.139, 4.876, 21.821], [3.728, 6.835, 13.999], [2.366, 8.382, 22.026], [4.89, 4.883, 21.836], [3.782, 1.277, 18.119], [10.095, 10.134, 23.772], [7.611, 1.378, 22.021], [6.285, 4.652, 18.511], [4.623, 7.329, 16.161], [0.935, 4.801, 14.978], [9.344, 9.482, 15.763], [5.867, 9.654, 13.654], [3.334, 7.298, 12.151], [3.021, 4.679, 18.596], [6.641, 3.277, 14.369], [8.707, 5.101, 18.196], [4.975, 9.22, 15.373], [3.047, 9.018, 12.668], [3.25, 0.998, 12.282], [1.918, 6.267, 14.593], [7.186, 0.514, 14.331], [0.24, 3.913, 16.477], [9.49, 0.354, 17.782], [8.631, 3.96, 15.739], [0.949, 3.232, 19.945], [9.358, 8.212, 14.18], [9.692, 1.589, 15.348], [1.655, 2.883, 16.813], [7.796, 2.113, 15.153], [1.249, 0.038, 16.315], [7.432, 5.216, 14.564], [7.43, 9.744, 17.529], [2.605, 6.736, 16.289]]}, "structure_after_r2SCAN": {"cell_angstrom": [10.5, 10.5, 29.0], "elements": "O O O O O Si Si O O O O O O O Si O O Si O O O Si Si Si Si O O Si O O O Si O Si O O O O O O O Si O O O Si O Si O O Si Si O O Si O Si O O Si Si O O O Si O Si O O Si O Si Hf Hf Hf Hf Hf O O O O Hf O O Hf O Hf Hf Hf O O O O Hf O Hf O O O O O O O O O O O O O O O Hf Hf O Hf O Hf O O O Hf O Hf O O O O Hf O Hf O Hf Hf Hf O O O O O O O O O Hf O O Po Ti O O O O O O Ti O Ti O O O Po O O Ti O Po Po O", "tags": "111011110011111000011110100010110000011011011000010000010010110001100001212121212122212122111222111222212211211212212212111122111111212212212211111111111111111111111111", "positions_angstrom": [[6.892, 8.312, 13.862], [2.478, 7.609, 10.429], [2.1, 4.693, 9.944], [6.349, 4.383, 5.639], [7.087, 8.909, 9.268], [9.678, 0.501, 16.194], [1.678, 4.543, 11.505], [5.004, 7.403, 11.49], [3.03, 7.819, 5.991], [0.044, 4.913, 8.369], [10.258, 0.32, 9.793], [7.935, 3.556, 11.962], [8.559, 9.808, 11.5], [5.999, 5.074, 11.361], [2.323, 10.217, 11.832], [4.617, 9.996, 6.159], [5.6, 1.878, 5.645], [1.66, 4.864, 8.425], [2.139, 3.711, 7.393], [1.985, 5.857, 12.384], [7.628, 7.277, 11.251], [6.425, 3.517, 11.351], [2.468, 8.787, 9.329], [7.954, 4.515, 5.903], [6.194, 6.566, 10.809], [3.749, 8.804, 8.34], [10.024, 2.492, 7.325], [2.183, 3.877, 5.772], [6.468, 2.91, 9.834], [4.959, 3.397, 7.718], [0.718, 10.208, 12.175], [9.381, 3.177, 11.325], [3.728, 3.622, 5.342], [8.817, 10.15, 6.039], [9.662, 0.844, 5.307], [1.021, 2.878, 5.177], [1.15, 9.013, 8.338], [5.274, 2.638, 12.075], [6.26, 6.499, 9.183], [2.187, 6.271, 7.83], [0.107, 4.16, 11.678], [3.787, 2.31, 11.52], [5.723, 0.973, 8.118], [9.572, 8.31, 9.7], [2.516, 10.144, 10.233], [6.803, 7.678, 8.19], [1.872, 5.429, 5.364], [10.202, 9.527, 8.821], [5.679, 7.827, 7.021], [2.699, 3.397, 11.979], [5.149, 3.364, 6.09], [10.038, 2.383, 5.697], [9.385, 9.998, 7.54], [8.171, 4.303, 7.518], [5.798, 0.552, 6.536], [3.981, 2.156, 9.896], [9.48, 3.697, 8.266], [8.848, 3.365, 5.157], [9.649, 1.714, 11.93], [4.233, 8.568, 6.826], [8.172, 8.588, 10.462], [9.205, 3.12, 9.727], [7.244, 10.468, 6.156], [8.555, 5.945, 5.386], [9.135, 7.288, 6.106], [8.774, 6.786, 15.16], [5.266, 2.334, 8.901], [8.223, 7.359, 7.465], [0.26, 7.228, 6.283], [1.817, 6.752, 6.319], [8.934, 8.699, 5.304], [9.924, 0.255, 11.366], [0.049, 1.367, 23.262], [4.018, 5.06, 19.572], [2.643, 3.117, 22.178], [9.434, 8.126, 19.608], [7.892, 6.617, 22.154], [3.332, 3.012, 20.008], [1.527, 4.866, 21.882], [5.505, 9.843, 19.774], [6.772, 4.868, 21.87], [1.76, 2.814, 18.552], [4.014, 3.121, 23.651], [6.456, 10.111, 23.688], [5.308, 1.365, 23.274], [0.528, 8.599, 18.472], [2.644, 6.619, 22.175], [7.091, 3.241, 18.101], [7.89, 10.117, 22.153], [1.2, 3.114, 23.699], [0.77, 0.967, 19.137], [3.946, 6.448, 17.962], [6.716, 2.114, 16.496], [5.309, 4.867, 23.271], [9.258, 3.116, 23.629], [0.053, 4.864, 23.264], [6.108, 1.64, 18.936], [8.278, 10.165, 19.896], [0.126, 6.48, 19.713], [4.053, 1.373, 21.692], [4.054, 8.367, 21.691], [6.457, 6.617, 23.685], [1.199, 6.617, 23.691], [2.742, 6.802, 20.056], [6.773, 8.366, 21.867], [9.3, 1.37, 21.673], [9.201, 3.08, 17.898], [8.04, 3.161, 20.029], [9.301, 8.371, 21.674], [5.928, 6.26, 16.178], [5.573, 8.264, 17.758], [5.31, 8.364, 23.269], [6.611, 6.521, 18.372], [6.457, 3.118, 23.687], [0.052, 8.368, 23.262], [5.426, 6.68, 19.995], [2.642, 10.12, 22.174], [4.013, 10.12, 23.646], [2.949, 10.035, 19.982], [1.198, 10.118, 23.695], [1.76, 10.167, 17.939], [8.108, 6.524, 20.031], [4.318, 1.131, 19.652], [8.03, 8.165, 18.183], [9.259, 6.618, 23.629], [4.013, 6.618, 23.651], [3.038, 8.654, 17.681], [4.186, 8.261, 19.496], [0.633, 7.727, 14.066], [1.62, 6.655, 18.208], [0.042, 5.38, 17.496], [9.45, 4.842, 19.383], [7.89, 3.118, 22.154], [9.451, 1.612, 19.49], [1.525, 1.369, 21.879], [9.301, 4.865, 21.676], [3.595, 6.898, 14.062], [1.528, 8.371, 21.881], [4.051, 4.872, 21.691], [3.128, 1.284, 18.009], [9.257, 10.123, 23.628], [6.772, 1.366, 21.876], [5.584, 4.468, 18.544], [4.151, 7.518, 16.224], [0.617, 4.878, 14.806], [8.909, 9.625, 15.686], [5.578, 9.788, 13.686], [3.291, 7.299, 12.182], [2.284, 4.743, 18.55], [6.229, 3.666, 14.265], [7.953, 5.131, 17.96], [4.742, 9.345, 15.421], [3.006, 9.032, 12.67], [3.23, 0.988, 12.262], [1.618, 6.314, 14.477], [6.84, 0.775, 14.06], [-0.259, 4.042, 16.272], [9.01, 0.582, 17.701], [8.391, 4.158, 15.383], [0.248, 3.286, 19.86], [9.127, 8.399, 14.111], [9.277, 1.768, 15.271], [1.084, 2.953, 16.706], [7.405, 2.374, 14.918], [0.749, 0.144, 16.303], [7.05, 5.569, 14.626], [6.973, 10.017, 18.24], [2.153, 6.786, 16.182]]}, "run_times": ["melt and quench of 2 cells with the learned potential PET-MAD, 64 runs (168 atoms): 2,137 to 4,847 s each on 4 vCPUs (AMD EPYC, Intel Xeon).", "r²SCAN relaxation, 127 runs (168 atoms): 443 to 2,405 s each on 16 vCPUs (AMD EPYC, Intel Xeon).", "HSE06 single point, 4 runs (168 atoms): 873 to 1,854 s each on 16 vCPUs (AMD EPYC, Intel Xeon)."]}